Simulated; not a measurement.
{"formula": "Co2Ga3", "space_group": "P-3m1", "property": "optical response and colour of a metal", "method": {"name": "r²SCAN", "program": "dft", "known_error": "In our tests on 21 metals, its reflectance near 633 nm missed the measured one by 4 percentage points in the median, but by 19 to 28 in copper, TiN and AuAl₂, and in an earlier test by 38 in VN."}, "notes": ["The spectrum is that of independent particles, without local fields or spin–orbit coupling. The free electrons' damping isn't calculated, but taken as 0.1 eV. The transitions between bands are smeared by 0.1 eV, and their lifetimes, which would smooth peaks and dips, are left out.", "A reflectance is a flat surface's at normal incidence, and the colour is that of its mirror reflection in daylight. They and ε are means over polarisations. The film is free-standing and has that mean ε, and the sunlight is AM1.5G. The sphere is far smaller than the wavelength, and a value for a range is a mean over photon energy.", "These are the figures of the magnetic order that is given, and can change much with that order. The plasma energy and colour can be far off if the moments are false.", "The lowest plasmon is taken as the first energy at which ε₁ rises through zero with an ε₂ under 2, or under 5 if that zero is sharp. The strongest peak of energy loss can lie far higher. Over 8 eV ε₁ often grazes zero, so the plasmon can be many eV wide, and another zero could have counted. Its energy hasn't been tested against measurement.", "The remaining notes are on the crystal's structure and ground state.", "r²SCAN puts the magnetic metals Cr, Fe and Co too low in energy beside many of their compounds, so one that has been made can seem unstable, most of all where that element is among its competing phases.", "r²SCAN can give a metal moments that are too large, or that the real one lacks, and can choose the wrong order."], "caution": "The crystal's structure or ground state is in some doubt; see the notes after the results.", "values": {"unscreened_plasma_energy_of_free_electrons_eV": 4.76, "least_unscreened_plasma_energy_over_polarisations_eV": 4.12, "polarisation_of_plasmon_and_onset": "across c", "lowest_plasmon_eV": 16.19, "interband_onset_eV": null, "reflectance_percent": {"450 nm": 39, "550 nm": 38, "633 nm": 41, "650 nm": 43}, "permittivity_at_633_nm": {"ε1": 0.83, "ε2": 10}, "interband_ε2": {"0.5 eV": 53, "0.75 eV": 31, "1 eV": 18, "1.25 eV": 18, "1.5 eV": 15, "2 eV": 9.9, "3 eV": 11, "5 eV": 15}, "colour_CIELAB": {"L*": 68, "a*": 2, "b*": 0, "C*": 2}, "sunlight_absorbed_by_an_opaque_piece_percent": 47, "daylight_through_a_10_nm_film_percent": 39, "width_of_hyperbolic_range_eV": 0.0, "absorption_of_a_small_sphere_in_water_um2_per_um3": {"400 to 700 nm": 17, "700 to 1350 nm": 8.5}, "mean_interband_ε2_from_800_to_2500_nm": 25}, "structure": {"cell": {"a": 4.003, "c": 4.856}, "sites": [["Co", "2d", "1/3", "2/3", 0.1361], ["Ga", "1a", 0, 0, 0], ["Ga", "2d", "1/3", "2/3", 0.6363]], "relaxed_in": "r²SCAN", "starting_structure": "a calculated one from the Alexandria database"}, "ground_state": {"method": "r²SCAN", "program": "dft", "energy_above_hull_meV_per_atom": 33, "magnetic_order": "ferromagnetic", "kind_of_order_is_decided_in_this_method": false}, "notes_on_the_results": {"notes": ["The free electrons' plasma energy is 4.76 eV (5.1 across c and 4.1 along c). The plasmon is given for light polarised across c, where the crystal conducts best. That polarisation's ε₁ first rises through zero at 1.91 eV, but with an ε₂ of 10 that is too damped to count as a plasmon. The lowest zero that is sharp, or has little loss, is the plasmon at 16.19 eV.", "Up to 8 eV, the mean ε₂ of the transitions between bands has a local peak of 15 at 4.8 eV. For light polarised across c, the ε₂ of the transitions between bands is already over 1 at 0.3 eV, the lowest energy that is looked at, so no onset is given. A clear window, in which it stays under 1 just above the plasmon, is looked for only where the plasmon lies under 5 eV.", "Between 0.5 and 5 eV, a small sphere of it in water absorbs with its most prominent peak at 4.00 eV, where its cross-section for each volume is 29 μm² per μm³ and ε is 3.3 + 10i for the polarisation that absorbs most. The sphere's plasmon needs ε₁ near −3.5 and a small ε₂.", "From 5.07 eV to 5.18 eV, ε₁ is negative for one polarisation and positive for another. But to count as hyperbolic it has to be larger in size than ε₂ in both, and no such range is 0.05 eV wide. Within that stretch it comes nearest at 5.12 eV, where ε is −0.48 + 14i across c and 0.66 + 16i along c.", "The remaining notes are on the crystal's structure and ground state.", "The magnetic order is undecided, since the lowest states are too close to rank with confidence."]}, "run_times": {"this_property": ["r²SCAN single point with independent-particle optics (5 atoms, 1,470 k-points, 32 empty bands, spin-polarised): 17 min on 4 vCPUs (AMD EPYC)."]}}